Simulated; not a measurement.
{"material": "amorphous Si₈₃Ca₁₇ oxynitride with 5% N", "nominal_atomic_percent": {"Ca": 6.1, "N": 3.2, "O": 60.89, "Si": 29.8}, "how_its_cells_were_made": "The learned potential PET-MAD-S 1.6 cooled 6 melts of about 100 atoms (starting temperature 4100 to 4400 K) at 90 to 96 K/ps, with its pressure corrected to DFT's, to 45% of their starting temperature, and then to 300 K in a few ps. VASP, in r²SCAN+rVV10 without spin, then relaxed each glass's atoms and volume at 0 K. Springs kept the hot anions from pairing. So fast a quench leaves more disorder than a real glass has, and the composition may really crystallise or unmix.", "cells": 6, "density": {"method": "The volume that VASP's r²SCAN+rVV10 gave after the learned potential's quench.", "known_error": "It was 4% from the measured density (root mean square) in 45 oxide glasses and dense films.", "g_per_cm3": 2.48}, "thermal_conductivity": {"method": "Calculated by the harmonic theory of Allen and Feldman, in r²SCAN+rVV10 without spin, by our plane-wave PAW DFT code. That relaxed each cell's atoms again at its volume, to 0.003 eV/Å, and found its force constants by perturbation theory, at 500 eV and Γ. They were interpolated to 4×4×4 wavevectors, with the long-ranged forces of the Born charges. A mode's diffusivity sums its couplings to the others by the heat flux, and we gave that sum's delta function a Gaussian's standard deviation of 1.4 to 1.5 meV, which is four spacings of the lower half of the modes. The modes have Bose–Einstein statistics, and the structure is frozen at every temperature. Anharmonicity, the long free paths of sound waves, any electrons' heat and a film's interfaces are left out.", "known_error": "It usually reads low, and it failed its check on films. For about 55 bulk oxide glasses at room temperature, it gave a median 0.8 of the measured value, and 0.65 to 1.1 for eight in ten. About a quarter of those were measured as diffusivities, which we multiplied by our own heat capacities. For 19 oxide and nitride films the median was 0.8 too, but that range was 0.5 to 1.6, and it predicted the changes between one laboratory's films no better than assuming none. In–Zn and In–Ga–Zn oxides read 0.45 to 0.75, and no oxide of Hf or Zr could be checked. Other temperatures are nearly unchecked, and the cold values can be much lower still, as Si₃N₄'s was at 100 K.", "numerical_tests": "In tests on three to fourteen oxide cells each, other k-points, a higher cutoff or HSE06 moved the value at 300 K by under 2%. Twice the atoms moved Al₂O₃'s by 2%, and SiO₂'s by −1 ± 8%. VASP's force constants, with our own sum, agreed within 3% in two cells.", "at_300_k_w_per_m_k": 0.897, "its_standard_error_over_the_cells": 0.03, "by_cell_at_300_k_w_per_m_k": {"1": 0.854, "2": 0.904, "3": 0.923, "4": 0.808, "5": 0.847, "6": 1.05}, "thermal_diffusivity_at_300_k_mm2_per_s": 0.495, "by_temperature_w_per_m_k": {"100 K": 0.45, "150 K": 0.624, "200 K": 0.745, "250 K": 0.832, "300 K": 0.897, "400 K": 0.986, "500 K": 1.04, "600 K": 1.08}}, "minimum_thermal_conductivity": {"method": "Cahill and Pohl's formula, for comparison, with the speeds of sound from Voigt's averages of VASP's r²SCAN+rVV10 elastic constants. For those a learned potential proposed how the ions follow a strain.", "known_error": "For about 75 oxides and nitrides, the value at 300 K was a median 1.0 times the measured one, and 0.7 to 1.6 for eight in ten. Such cells' Young's moduli average about a fifth under the measured ones, so the speeds are probably a tenth low.", "longitudinal_and_transverse_speeds_km_per_s": [5.96, 3.45], "at_300_k_w_per_m_k": 1.1, "at_high_temperature_w_per_m_k": 1.2}, "thermodynamics": {"method": "Our harmonic sums over the same r²SCAN+rVV10 modes of our DFT code, at constant volume.", "known_error": "They weren't checked against measurements. They leave out anharmonicity, expansion, the glass transition and the configurational entropy.", "heat_capacity_j_per_g_k": {"100 K": 0.27, "150 K": 0.419, "200 K": 0.543, "250 K": 0.645, "300 K": 0.73, "400 K": 0.859, "500 K": 0.946, "600 K": 1.0}, "vibrational_entropy_at_300_k_j_per_k_and_mole_of_atoms": 14.9, "zero_point_energy_mev_per_atom": 99.2}, "vibrations": {"method": "Our sums over the same harmonic r²SCAN+rVV10 modes and Allen–Feldman diffusivities of our DFT code, with the cells pooled. A participation ratio is 1 where all atoms share a mode's energy equally.", "known_error": "They weren't checked against measurements. In four cells of various glasses, VASP's wavenumbers agreed within about 5 cm⁻¹ (root mean square). So small a cell describes the lowest band poorly, and overstates a localised mode's participation ratio.", "columns": ["per cent of the modes", "their mean diffusivity in mm²/s", "per cent of the conductivity at 300 K", "their mean participation ratio at Γ", "per cent of the infrared intensity at Γ, by the Born charges of every cell"], "by_wavenumber_per_cm": {"0 to 100": [6.2, 0.904, 18.1, 0.41, 0.3], "100 to 200": [13.0, 0.684, 28.1, 0.41, 1.4], "200 to 300": [12.8, 0.543, 20.3, 0.45, 2.3], "300 to 400": [12.8, 0.433, 14.6, 0.48, 4.7], "400 to 500": [12.4, 0.329, 9.3, 0.45, 11.4], "500 to 600": [5.6, 0.25, 2.7, 0.4, 3.2], "600 to 700": [4.8, 0.311, 2.3, 0.36, 2.5], "700 to 800": [6.5, 0.267, 2.1, 0.28, 5.3], "800 to 900": [4.8, 0.13, 0.6, 0.18, 6.4], "900 to 1000": [4.9, 0.105, 0.4, 0.11, 18.4], "1000 to 1100": [8.1, 0.174, 0.8, 0.19, 27.8], "1100 to 1200": [6.3, 0.273, 0.7, 0.19, 13.9], "1200 to 1300": [1.7, 0.195, 0.1, 0.08, 2.2], "1300 to 1400": [0.1, 0.024, 0.0, 0.02, 0.1]}}, "dielectric_response": {"method": "Perturbation theory in r²SCAN+rVV10 by our DFT code, on a shifted 2×2×2 mesh, with the ions' part from the harmonic modes at Γ. One soft mode can dominate that part in a cell, so these are medians over every cell.", "known_error": "These weren't themselves checked against measurements. In 356 oxide cells both constants were a median 2% above those of a method in VASP, whose static constant erred by about 25% against measured oxides. That one was 1.6 to 1.8 times too high for five of nine films with much La or Zr, and only 0.4 to 0.6 of the four highest measured constants, those of Nb₂O₅, SrTa₂O₆, LaLuO₃ and a bismuth borate.", "electronic_dielectric_constant": 2.39, "static_dielectric_constant": 5.5, "mean_born_charges_e": {"Ca": 2.34, "N": -1.99, "O": -1.68, "Si": 3.18}}, "run_times": ["r²SCAN+rVV10 relaxation, perturbation theory with a field and Allen–Feldman sums in our DFT code, 6 runs (98 to 103 atoms): 329 to 578 s each on 16 vCPUs (AMD EPYC)."]}